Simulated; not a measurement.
{"formula": "Sc4Cd3Al", "space_group": "P4/mmm", "property": "electric field gradients and quadrupole couplings", "method": {"name": "r²SCAN", "program": "dft", "known_error": "In our tests on 74 crystals, 83 quadrupole couplings of various elements lay typically 10% from the measured ones, and within 25% four times in five, though small ones can be far off."}, "notes": ["The gradients are for atoms at rest. Vzz is the tensor's principal value of largest size. A coupling is the size of eQVzz/h, for the isotope's tabulated quadrupole moment Q (Stone, IAEA, INDC(NDS)-0833, 2021). A site's number counts its element's sites in the structure's order."], "caution": "Some of these results are doubtful; see the notes after them.", "values": {"sites": {"Sc1": {"Vzz_1e21_V_per_m2": 0.02}, "Sc2": {"Vzz_1e21_V_per_m2": -0.15, "asymmetry": 0.0, "isotope": "45Sc", "quadrupole_coupling_size_MHz": 0.798, "highest_NQR_line_MHz": 0.171}, "Cd1": {"Vzz_1e21_V_per_m2": -1.22, "asymmetry": 0.0}, "Cd2": {"Vzz_1e21_V_per_m2": 1.13, "asymmetry": 0.0}, "Al": {"Vzz_1e21_V_per_m2": -0.58, "asymmetry": 0.0, "Vzz_axis": "along c", "isotope": "27Al", "quadrupole_coupling_size_MHz": 2.04, "highest_NQR_line_MHz": 0.613}}}, "structure": {"cell": {"a": 3.474, "c": 14.047}, "sites": [["Sc", "2g", 0, 0, 0.1283], ["Sc", "2g", 0, 0, 0.3822], ["Cd", "1c", 0.5, 0.5, 0], ["Cd", "2h", 0.5, 0.5, 0.2562], ["Al", "1d", 0.5, 0.5, 0.5]], "relaxed_in": "r²SCAN", "starting_structure": "a calculated one from the Alexandria database"}, "ground_state": {"method": "r²SCAN", "program": "dft", "energy_above_hull_meV_per_atom": 4, "magnetic_order": "none"}, "notes_on_the_results": {"notes": ["By Löwdin's projections, Al's p orbital along the axis of Vzz holds 1.05 electrons, and the two across it 0.87 each on average. These counts move charge from anions to cations, so they compare only between sites with like neighbours, and to about 0.03 electron. In our tests an imbalance of under 0.2 electron followed the gradient poorly.", "At Sc1, Sc2, Cd1 and Cd2, a coarser mesh of k-points may change the gradient by up to a quarter, or by 0.04 × 10²¹ V/m² where it is small.", "At Sc1 the asymmetry comes out as 0.00, and 45Sc's coupling and highest NQR line as 0.097 and 0.021 MHz. Only Vzz is given as a value, and it shows only that the gradient is near zero, since in a metal so small a one may be mostly the k-mesh's noise."]}, "run_times": {"this_property": ["r²SCAN single point with electric field gradients (8 atoms, 2,312 k-points): 12 s on 16 vCPUs (Intel Xeon).", "r²SCAN single point with electric field gradients (8 atoms, 1,176 k-points): 33 s on 4 vCPUs (Intel Xeon).", "r²SCAN single point (8 atoms, 512 k-points): 21 s on 4 vCPUs (Intel Xeon).", "Together these used 6.8 vCPU-minutes."]}}